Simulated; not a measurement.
{"formula": "Rb2AgVS4", "space_group": "Fddd", "property": "relaxed structure and ground state", "method": {"name": "r²SCAN", "program": "ABINIT 10.8.3", "in_general": "The crystal is relaxed with density functional theory in ABINIT, a plane-wave PAW code, using r²SCAN, a meta-GGA functional, with spin. DFT starts from a learned potential's guess (PET-MAD or PET-OMat) where that lies near the starting structure, and from the starting structure too where the guess goes far. A few collinear magnetic orders are tried wherever a moment survives, and the relaxation keeps the starting symmetry unless such an order lowers it. All this is at 0 K, for perfectly ordered crystals, without zero-point energy, spin–orbit coupling, a Hubbard U or long-range dispersion forces. ABINIT's PAW files are the JTH set, which was made with PBE."}, "values": {"volume_Å3_per_atom": 28.76, "density_g_per_cm3": 3.3, "formation_energy_eV_per_atom": -1.132, "band_gap_eV": 1.57, "least_direct_gap_eV": 1.69, "magnetic_order": "none"}, "structure": {"origin_choice": 2, "cell": {"a": 5.822, "b": 13.519, "c": 23.39}, "sites": [["Rb", "16g", 0.125, 0.125, 0.4448], ["Ag", "8a", 0.125, 0.125, 0.125], ["V", "8b", 0.125, 0.125, 0.625], ["S", "32h", 0.0789, 0.2789, 0.9297]], "relaxed_in": "r²SCAN", "starting_structure": "a measured one from the Crystallography Open Database", "before_relaxation": {"space_group": "Fddd", "origin_choice": 2, "cell": {"a": 5.82, "b": 13.359, "c": 23.184}, "sites": [["Rb", "16g", 0.125, 0.125, 0.4451], ["Ag", "8a", 0.125, 0.125, 0.125], ["V", "8b", 0.125, 0.125, 0.625], ["S", "32h", 0.0785, 0.2775, 0.9302]]}}, "measured": ["Measured at an unlisted temperature: a = 5.820 Å, b = 13.359 Å and c = 23.184 Å (Bensch and Dürichen, Chemische Berichte, 1996; COD 1509519). The relaxed volume is 2.1% larger. In the measured cell, the relaxed fractional coordinates put every atom within 0.03 Å of its measured place."], "notes_on_the_results": {"notes": ["Relaxed Rb₂AgVS₄: space group Fddd, 16 atoms in the primitive cell, 28.76 Å³ per atom, 3.30 g/cm³", "Neighbours: Rb has 8 S at 3.38 to 3.82 Å. Ag has 4 S at 2.51 Å and 2 V at 2.91 Å [AgS₄ tetrahedron, angles 93 to 119°]. V has 4 S at 2.18 Å and 2 Ag at 2.91 Å [VS₄ tetrahedron, angles 107 to 114°]. S has 1 V at 2.18 Å, 1 Ag at 2.51 Å (V–S–Ag 76°) and 4 Rb at 3.38 to 3.82 Å.", "Formation energy: −1.132 eV per atom, from bcc Rb (space group Im-3m), fcc Ag (space group Fm-3m), bcc V (space group Im-3m) and orthorhombic S₈ (space group Fddd).", "Magnetism: no moments survive from a start with parallel spins.", "Band gap (r²SCAN): 1.57 eV, indirect, from a point near k = (0.5, 0, 0) to Γ. The least direct gap is 1.69 eV, at a point near k = (0.48, 0, 0). Here k is in the reciprocal axes of the conventional cell."]}, "run_times": {"this_calculation": ["ABINIT, r²SCAN single point, 2 runs (16 atoms): 7.8 min (15 k-points, spin-polarised, light settings) and 8.2 min (48 k-points) on 16 vCPUs (AMD EPYC).", "The learned potential PET-OMat, finite-difference Hessian to precondition DFT's relaxation (16 atoms): 10 s on 4 vCPUs (AMD EPYC).", "ABINIT, r²SCAN relaxation (16 atoms, 15 k-points, 3 steps): 16 min on 16 vCPUs (AMD EPYC).", "ABINIT, r²SCAN single point with band energies (16 atoms, 20 k-points, bands at 78 k-points): 14 min on 16 vCPUs (AMD EPYC).", "Together these used 12 vCPU-hours."]}}